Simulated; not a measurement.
{"formula": "KMgInP2", "space_group": "C2/m", "property": "electric field gradients and quadrupole couplings", "method": {"name": "r²SCAN+rVV10", "program": "dft", "known_error": "In our tests on 74 crystals, 83 quadrupole couplings of various elements lay typically 10% from the measured ones, and within 25% four times in five, though small ones can be far off."}, "notes": ["The gradients are for atoms at rest. Vzz is the tensor's principal value of largest size. A coupling is the size of eQVzz/h, for the isotope's tabulated quadrupole moment Q (Stone, IAEA, INDC(NDS)-0833, 2021). A site's number counts its element's sites in the structure's order.", "Spin–orbit coupling is left out, which can move the gradients at and beside In. In our tests it moved some heavy elements' by next to nothing, and Bi's in Bi₂Se₃ by over half.", "The remaining notes are on the crystal's structure and ground state.", "The gap in r²SCAN+rVV10 is typically 20 to 30% too narrow, by our tests."], "caution": "Some of these results are doubtful; see the notes after them.", "values": {"sites": {"K": {"Vzz_1e21_V_per_m2": -2.11, "asymmetry": 0.3, "isotope": "39K", "quadrupole_coupling_size_MHz": 3.07, "highest_NQR_line_MHz": 1.56}, "Mg": {"Vzz_1e21_V_per_m2": 0.88, "asymmetry": 0.5, "isotope": "25Mg", "quadrupole_coupling_size_MHz": 4.24, "highest_NQR_line_MHz": 1.22}, "In": {"Vzz_1e21_V_per_m2": 14.0, "asymmetry": 0.37, "Vzz_axis": "towards a neighbouring P", "isotope": "115In", "quadrupole_coupling_size_MHz": 261, "highest_NQR_line_MHz": 42.9}, "P1": {"Vzz_1e21_V_per_m2": 5.89, "asymmetry": 0.95}, "P2": {"Vzz_1e21_V_per_m2": -4.44, "asymmetry": 0.6}}}, "structure": {"cell": {"a": 13.604, "b": 4.264, "c": 9.459, "beta": 98.44}, "sites": [["K", "4i", 0.1553, 0, 0.1572], ["Mg", "4i", 0.1824, 0, 0.5686], ["In", "4i", 0.45, 0, 0.309], ["P", "4i", 0.1246, 0, 0.8143], ["P", "4i", 0.3707, 0, 0.5667]], "relaxed_in": "r²SCAN+rVV10", "starting_structure": "a calculated one from the Alexandria database"}, "ground_state": {"method": "r²SCAN+rVV10", "program": "dft", "energy_above_hull_meV_per_atom": 37, "magnetic_order": "none"}, "notes_on_the_results": {"notes": ["By Löwdin's projections, In's p orbital along the axis of Vzz holds 0.57 electrons, and the two across it 0.64 each on average. These counts move charge from anions to cations, so they compare only between sites with like neighbours, and to about 0.03 electron. In our tests an imbalance of under 0.2 electron followed the gradient poorly.", "Where the asymmetry is near 1, Vzz's sign and axis say little."]}, "run_times": {"this_property": ["r²SCAN+rVV10 single point with electric field gradients (10 atoms, 144 k-points): 11 s on 16 vCPUs (Intel Xeon).", "r²SCAN+rVV10 single point (10 atoms, 144 k-points): 6 s on 16 vCPUs (AMD EPYC).", "Together these used 4.5 vCPU-minutes."]}}